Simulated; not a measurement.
{"formula": "Ba2Ag3In4Ge", "space_group": "P-4m2", "property": "Bader charges", "method": {"name": "r²SCAN, with Bader's analysis of the density", "program": "our DFT code", "known_error": "In our tests on over 100 crystals, our DFT code's and VASP's mean charges of an element differed by 0.01 e in the median, and by about 0.3 e at most, in perchlorates, where our DFT code's match a calculation with all the electrons."}, "notes": ["Sites are numbered by element in the order of the structure's list, and are given only where an element's atoms differ by 0.05 e or more.", "A Bader charge is not an oxidation state: in a salt it's usually smaller, and in an alloy it also counts how the atoms share the space.", "Our own script averages the atoms' charges, and gives any maximum of the density on a bond between two like atoms of a non-metal or metalloid to those atoms.", "Electrons between the atoms, as in an electride, count as an atom's unless the density has a maximum there."], "structure": {"cell": {"a": 4.775, "c": 11.758}, "sites": [["Ba", "2g", 0, 0.5, 0.2451], ["Ag", "1a", 0, 0, 0], ["Ag", "2g", 0, 0.5, 0.6336], ["In", "1c", 0.5, 0.5, 0.5], ["In", "1d", 0, 0, 0.5], ["In", "2g", 0, 0.5, 0.8707], ["Ge", "1b", 0.5, 0.5, 0]], "relaxed_in": "r²SCAN", "starting_structure": "a calculated one from the Alexandria database"}, "values": {"mean_charges_e": {"Ba": 1.28, "Ag": -0.64, "In": 0.0, "Ge": -0.64}, "charges_of_unlike_sites_e": {"Ag1": -0.51, "Ag2": -0.71}, "mean_basin_volumes_Å3": {"Ba": 28.4, "Ag": 26.3, "In": 26.3, "Ge": 27.0}}, "ground_state": {"method": "r²SCAN", "program": "our DFT code", "energy_above_hull_meV_per_atom": 58, "magnetic_order": "none"}, "run_times": {"this_property": ["Our DFT code, r²SCAN single point with Bader charges (10 atoms, 384 k-points): 43 s on 4 vCPUs (AMD EPYC)."]}}